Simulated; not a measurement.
{"material": "amorphous SiO₂/largely crystalline HfO₂ with an oxide layer of Ga", "family": "dipole layers between amorphous silica and largely crystalline hafnia", "design": {"dopant": "Ga", "codopant": null, "share": 50}, "added_cations_1e14_per_cm2": {"Ga": 7.26}, "method": "Learned potentials made this structure. NEP89 quenched the two films, and PET-MAD relaxed them, and then, with every mass set to 25 u, melted the middle of the stack at 5000 K, held it at 3200 K for 4.5 ps, cooled it to 1400 K in 9 ps and then to 100 K, and relaxed it. r²SCAN at 500 eV (PAW, Γ point, dipole correction) then relaxed it for up to 12 steps, towards 0.12 eV/Å. Atoms tagged 0 stayed where the potentials put them, and those tagged 2 moved as one body. The undoped stacks' and crystalline oxides' values were calculated beforehand in the DFT code, with the same PAW files. A threshold shift is the vacuum step of a blank, which is the same stack with a layer of HfO₂, less this stack's.", "check_against_measurements": "This method missed its check: for six elements, differences between mean shifts were 0.32 V off, where 0.25 was allowed and predicting no change gives 0.44. That supports a large change's direction, and not its size. The other quantities are unchecked. No measured shift was compared for Ga.", "limits": "There is no silicon channel, gate metal or fixed charge, and the layer was put at the interface by hand. The potentials have no explicit long-range electrostatics. PET-MAD's energies favour large dipoles more than r²SCAN's do, so it probably exaggerates differences between layers. The slab's free faces can set its gap. The melt's height is fixed by an assumed volume for each oxide, which the added thickness mostly repeats.", "note": "This is one small glass. Its step scatters from glass to glass by 0.6 to 1.2 V, depending on the layer, so only the mean of many is a prediction. A state's shares are as the DFT code divides it among the atoms, and another division would give other shares.", "zero_of_the_shifts": "The blank only adds HfO₂ to HfO₂, which should shift nothing, yet its vacuum step lies 0.26 ± 0.05 V from that of the stack with no layer, for an unknown cause. So the zero of these shifts is unsure by about that much, and those from the blank were mostly more negative than the measured ones.", "threshold_shift_of_all_cells_V": {"mean": 0.137, "standard_error": 0.067, "cells": 128, "mean_from_the_stack_with_no_layer": 0.402}, "r2SCAN": {"vacuum_step_hafnia_less_silica_eV": -0.439, "slab_gap_eV": 3.111, "highest_filled_state_shares": {"O": 0.95, "Si": 0.0, "Hf": 0.05, "Ga": 0.01}, "lowest_empty_state_shares": {"O": 0.51, "Si": 0.02, "Hf": 0.12, "Ga": 0.35}, "threshold_shift_V": -0.851, "largest_force_left_eV_per_angstrom": 0.053, "dopants": {"Ga": {"effective_coordination_number": 3.93, "oxygen_bond_angstrom": 1.87, "share_of_its_oxygens_on_Si": 0.32, "share_of_its_oxygens_on_Hf": 0.72}}, "Si_O_Si_bridges": 41, "oxygens_on_one_Si": 13, "O_O_bonds": 0}, "structure_from_the_learned_potentials": {"cell_angstrom": [10.5, 10.5, 28.0], "elements": "O O O Si O Si Si Si Si O O O Si O O Si O O Si O Si O O Si O Si O Si O Si O O O O O Si O O Si O Si O O O O O O Si O O O O O O O Si O Si Si Si Si O Si O O O O O Si O O O O Hf O Hf Hf O O O O O O O O O Hf Hf O O O Hf O Hf O O O O Hf O Hf O O O Hf O Hf Hf O O O O Hf Hf Hf O Hf Hf O Hf O O O Hf Hf Hf O O O Hf O Hf O O O O O O O O Hf O O O O Ga Ga O O O O Ga O O O Ga Ga Ga O O Ga O Ga O", "tags": "10100111100101111100001100001000111111010101001000010001111010110101010022122122122221112121112222212211211121221221111211112212122111212111122211111111111111111111", "positions_angstrom": [[2.743, 5.182, 10.049], [8.64, 5.703, 7.289], [2.635, 9.956, 8.746], [5.654, 4.928, 6.479], [6.681, 10.021, 8.588], [5.908, 0.902, 8.904], [8.017, 7.16, 16.291], [3.183, 5.055, 11.628], [1.602, 4.772, 9.011], [6.353, 4.644, 7.925], [8.553, 8.902, 7.17], [9.22, 2.274, 10.218], [1.719, 0.686, 8.27], [8.15, 1.192, 12.254], [7.077, 6.252, 11.425], [0.005, 9.92, 10.16], [4.648, 0.499, 9.886], [0.219, 9.896, 11.708], [2.967, 1.622, 5.7], [2.766, 3.223, 5.389], [8.082, 9.222, 8.668], [2.188, 3.916, 7.758], [7.976, 7.905, 9.587], [0.26, 2.405, 10.596], [8.873, 7.211, 5.141], [7.969, 4.474, 8.135], [9.904, 9.843, 5.129], [2.728, 4.519, 6.343], [9.358, 5.439, 12.244], [0.227, 0.651, 5.67], [0.451, 7.987, 6.511], [4.494, 1.259, 5.207], [7.49, 3.615, 11.777], [9.078, 10.205, 9.506], [8.382, 4.749, 9.674], [2.225, 8.437, 8.992], [0.901, 1.007, 9.703], [4.214, 6.314, 11.873], [8.563, 2.838, 5.748], [2.959, 0.85, 12.024], [8.208, 5.837, 5.718], [6.762, 1.872, 9.877], [2.876, 1.287, 7.295], [5.438, 0.827, 12.398], [8.455, 3.114, 7.361], [5.592, 3.574, 5.613], [1.97, 5.269, 12.648], [9.53, 8.482, 5.957], [0.432, 0.506, 7.286], [6.58, 5.996, 5.67], [1.726, 0.815, 5.008], [0.625, 8.685, 9.32], [4.114, 5.325, 6.604], [0.811, 6.047, 8.297], [7.326, 1.817, 5.332], [6.97, 7.75, 10.859], [5.498, 7.853, 10.178], [4.313, 0.146, 11.456], [4.191, 7.712, 11.105], [1.43, 6.865, 7.045], [7.831, 2.228, 11.012], [1.761, 5.754, 5.894], [8.13, 5.048, 11.284], [0.693, 3.702, 9.786], [8.563, 4.352, 5.062], [3.896, 3.629, 11.838], [5.712, 1.647, 7.446], [2.814, 7.784, 10.292], [5.797, 2.002, 5.875], [7.226, 8.856, 12.015], [2.737, 7.598, 7.675], [9.898, 2.016, 5.366], [8.18, 3.019, 21.178], [9.654, 10.018, 22.563], [3.864, 6.644, 14.778], [9.656, 3.018, 22.563], [1.817, 8.268, 21.46], [8.38, 5.706, 15.522], [0.45, 4.766, 22.93], [2.93, 6.518, 21.175], [9.51, 3.548, 14.321], [5.651, 6.52, 20.981], [8.509, 1.269, 22.991], [3.258, 4.768, 22.989], [8.178, 6.521, 21.179], [4.392, 4.01, 17.687], [0.692, 2.797, 15.354], [2.452, 6.635, 18.398], [0.449, 8.269, 22.934], [6.498, 7.587, 16.102], [5.65, 10.018, 20.982], [3.046, 0.586, 17.96], [6.726, 1.07, 19.284], [9.823, 6.709, 19.132], [0.403, 3.017, 20.975], [5.698, 1.268, 22.938], [2.932, 3.018, 21.175], [8.509, 8.27, 22.992], [4.404, 3.017, 22.565], [6.628, 8.284, 19.365], [7.067, 1.269, 21.467], [3.256, 1.269, 22.988], [4.469, 6.77, 18.014], [1.564, 1.188, 19.363], [7.069, 4.769, 21.465], [4.455, 1.433, 16.687], [0.47, 3.054, 18.784], [10.441, 10.29, 18.94], [0.401, 10.017, 20.976], [1.757, 4.819, 19.265], [0.401, 6.519, 20.976], [8.51, 4.771, 22.99], [4.525, 8.001, 16.069], [7.065, 8.27, 21.468], [1.819, 4.766, 21.46], [0.509, 6.533, 14.671], [1.168, 0.371, 13.237], [0.682, 8.322, 15.993], [9.47, 4.577, 19.096], [4.401, 10.018, 22.566], [1.81, 8.147, 19.42], [2.256, 1.859, 14.303], [0.48, 6.671, 17.583], [5.663, 2.84, 18.789], [1.818, 1.268, 21.459], [9.654, 6.519, 22.563], [4.14, 1.528, 19.223], [5.698, 4.767, 22.935], [7.211, 0.771, 14.572], [4.402, 6.517, 22.565], [5.653, 3.017, 20.981], [3.649, 3.236, 16.128], [10.105, 3.507, 16.911], [1.326, 9.328, 14.419], [3.256, 8.268, 22.987], [1.058, 9.973, 17.308], [0.449, 1.269, 22.931], [4.406, 9.554, 17.914], [9.629, 1.547, 18.727], [9.41, 8.601, 19.116], [8.332, 4.404, 17.422], [2.929, 10.018, 21.176], [8.178, 10.019, 21.179], [5.697, 8.268, 22.94], [2.519, 7.736, 16.659], [5.387, 0.874, 15.167], [3.636, 2.357, 13.062], [8.094, 6.488, 17.834], [1.95, 2.346, 17.059], [4.185, 9.102, 11.933], [2.1, 4.314, 15.299], [8.637, 1.909, 13.975], [4.816, 2.59, 14.487], [10.22, 1.111, 14.537], [6.67, 4.799, 19.264], [2.26, 5.948, 14.317], [5.778, 9.962, 19.085], [9.606, 5.452, 14.055], [0.611, 2.166, 12.097], [4.82, 9.673, 14.997], [6.922, 10.37, 12.912], [7.002, 3.042, 17.247], [5.973, 6.56, 19.012], [9.141, 8.26, 16.007]]}, "structure_after_r2SCAN": {"cell_angstrom": [10.5, 10.5, 28.0], "elements": "O O O Si O Si Si Si Si O O O Si O O Si O O Si O Si O O Si O Si O Si O Si O O O O O Si O O Si O Si O O O O O O Si O O O O O O O Si O Si Si Si Si O Si O O O O O Si O O O O Hf O Hf Hf O O O O O O O O O Hf Hf O O O Hf O Hf O O O O Hf O Hf O O O Hf O Hf Hf O O O O Hf Hf Hf O Hf Hf O Hf O O O Hf Hf Hf O O O Hf O Hf O O O O O O O O Hf O O O O Ga Ga O O O O Ga O O O Ga Ga Ga O O Ga O Ga O", "tags": "10100111100101111100001100001000111111010101001000010001111010110101010022122122122221112121112222212211211121221221111211112212122111212111122211111111111111111111", "positions_angstrom": [[2.806, 5.193, 9.975], [8.64, 5.703, 7.289], [2.639, 9.959, 8.745], [5.654, 4.928, 6.479], [6.681, 10.021, 8.588], [5.917, 0.905, 8.896], [7.973, 7.102, 16.163], [3.217, 5.045, 11.558], [1.612, 4.779, 9.007], [6.353, 4.644, 7.925], [8.553, 8.902, 7.17], [9.242, 2.277, 10.232], [1.719, 0.686, 8.27], [8.159, 1.143, 12.225], [7.064, 6.22, 11.388], [0.004, 9.927, 10.148], [4.651, 0.502, 9.854], [0.214, 9.901, 11.693], [2.967, 1.622, 5.7], [2.766, 3.223, 5.389], [8.082, 9.222, 8.668], [2.188, 3.916, 7.758], [7.992, 7.898, 9.577], [0.281, 2.419, 10.604], [8.873, 7.211, 5.141], [7.969, 4.474, 8.135], [9.904, 9.843, 5.129], [2.728, 4.519, 6.343], [9.37, 5.427, 12.167], [0.227, 0.651, 5.67], [0.451, 7.987, 6.511], [4.494, 1.259, 5.207], [7.484, 3.592, 11.76], [9.081, 10.213, 9.488], [8.391, 4.725, 9.659], [2.228, 8.442, 8.992], [0.905, 1.014, 9.693], [4.252, 6.291, 11.817], [8.563, 2.838, 5.748], [2.984, 0.824, 11.978], [8.208, 5.837, 5.718], [6.788, 1.87, 9.854], [2.876, 1.287, 7.295], [5.488, 0.813, 12.328], [8.455, 3.114, 7.361], [5.592, 3.574, 5.613], [1.976, 5.263, 12.538], [9.53, 8.482, 5.957], [0.432, 0.506, 7.286], [6.58, 5.996, 5.67], [1.726, 0.815, 5.008], [0.628, 8.696, 9.305], [4.114, 5.325, 6.604], [0.811, 6.047, 8.297], [7.326, 1.817, 5.332], [6.979, 7.724, 10.84], [5.515, 7.843, 10.14], [4.343, 0.128, 11.422], [4.213, 7.701, 11.078], [1.43, 6.865, 7.045], [7.844, 2.203, 11.008], [1.761, 5.754, 5.894], [8.12, 5.02, 11.257], [0.716, 3.725, 9.808], [8.563, 4.352, 5.062], [3.898, 3.605, 11.762], [5.712, 1.647, 7.446], [2.82, 7.797, 10.292], [5.797, 2.002, 5.875], [7.237, 8.81, 12.008], [2.737, 7.598, 7.675], [9.898, 2.016, 5.366], [8.125, 2.941, 21.009], [9.599, 9.94, 22.394], [3.845, 6.666, 14.611], [9.601, 2.94, 22.394], [1.762, 8.19, 21.29], [8.335, 5.646, 15.403], [0.395, 4.688, 22.761], [2.875, 6.44, 21.006], [9.49, 3.508, 14.2], [5.596, 6.442, 20.812], [8.454, 1.191, 22.822], [3.203, 4.69, 22.82], [8.123, 6.443, 21.01], [4.298, 3.963, 17.588], [0.674, 2.797, 15.254], [2.424, 6.55, 18.237], [0.394, 8.191, 22.764], [6.456, 7.52, 15.956], [5.595, 9.94, 20.813], [2.979, 0.532, 17.82], [6.654, 0.993, 19.104], [9.794, 6.623, 18.972], [0.348, 2.939, 20.806], [5.643, 1.19, 22.769], [2.877, 2.94, 21.005], [8.454, 8.192, 22.822], [4.349, 2.939, 22.396], [6.578, 8.214, 19.191], [7.012, 1.192, 21.298], [3.202, 1.191, 22.819], [4.442, 6.724, 17.853], [1.492, 1.106, 19.202], [7.014, 4.691, 21.296], [4.416, 1.409, 16.587], [0.402, 2.976, 18.638], [10.369, 10.214, 18.787], [0.346, 9.939, 20.807], [1.685, 4.748, 19.102], [0.346, 6.441, 20.807], [8.455, 4.693, 22.821], [4.502, 7.993, 15.93], [7.01, 8.192, 21.299], [1.764, 4.689, 21.29], [0.478, 6.502, 14.548], [1.21, 0.335, 13.213], [0.651, 8.26, 15.883], [9.401, 4.506, 18.953], [4.346, 9.94, 22.397], [1.766, 8.062, 19.246], [2.294, 1.833, 14.266], [0.446, 6.589, 17.415], [5.585, 2.745, 18.636], [1.763, 1.191, 21.29], [9.599, 6.441, 22.393], [4.056, 1.451, 19.099], [5.643, 4.69, 22.766], [7.23, 0.751, 14.543], [4.346, 6.439, 22.396], [5.598, 2.94, 20.812], [3.612, 3.208, 16.002], [10.029, 3.434, 16.779], [1.387, 9.26, 14.322], [3.201, 8.19, 22.818], [1.002, 9.903, 17.162], [0.394, 1.191, 22.761], [4.355, 9.502, 17.734], [9.559, 1.47, 18.586], [9.366, 8.512, 18.954], [8.247, 4.33, 17.297], [2.874, 9.941, 21.006], [8.123, 9.941, 21.01], [5.642, 8.19, 22.771], [2.491, 7.666, 16.511], [5.412, 0.886, 15.113], [3.638, 2.347, 12.994], [8.034, 6.428, 17.702], [1.903, 2.307, 16.934], [4.228, 9.088, 11.908], [2.073, 4.315, 15.193], [8.653, 1.854, 13.937], [4.839, 2.587, 14.396], [10.246, 1.07, 14.478], [6.622, 4.716, 19.081], [2.238, 5.949, 14.208], [5.732, 9.877, 18.914], [9.573, 5.417, 13.974], [0.663, 2.165, 12.091], [4.892, 9.677, 14.858], [6.913, 10.318, 12.912], [6.926, 2.964, 17.081], [5.943, 6.488, 18.843], [9.1, 8.198, 15.872]]}, "run_times": ["melt and quench of 2 cells with the learned potential PET-MAD, 64 runs (164 atoms): 2,658 to 6,344 s each on 4 vCPUs (AMD EPYC, Intel Xeon).", "r²SCAN relaxation, 128 runs (164 atoms): 89 to 1,094 s each on 16 vCPUs (AMD EPYC, Intel Xeon).", "HSE06 single point, 4 runs (164 atoms): 358 to 728 s each on 16 vCPUs (AMD EPYC, Intel Xeon)."]}